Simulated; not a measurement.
{"formula": "NaNbS6", "space_group": "Cc", "property": "infrared spectrum", "method": {"name": "r²SCAN, from the harmonic vibrations at Γ and the Born charges", "program": "dft", "known_error": "In our tests of r²SCAN on 200 measured infrared and Raman lines of 41 crystals, half of the frequencies were within 1.6% and nine in ten within 7%, soft ones worst, but no intensity was compared with a measurement."}, "notes": ["By symmetry, the optical modes are 22A′ + 23A″, seen in both Raman and infrared spectra.", "Only a few kinds of bond are examined in naming a mode's motion, so it may also stretch others.", "The lines are at their harmonic, transverse frequencies. Stability away from Γ wasn't calculated. Intensities are areas, averaged over directions and for a mole of the formula as it's written. A relative one has the largest as 100. Brackets give the direction of the field that is absorbed. Only the main shares of the kinetic energy are given.", "The remaining notes are on the crystal's structure and ground state.", "The gap in r²SCAN is typically 20 to 30% too narrow, by our tests."], "values": {"infrared_active_lines": 45, "strongest_line_cm-1": 285, "its_intensity_km_per_mol": 151, "total_intensity_km_per_mol": 896, "highest_polar_longitudinal_frequency_cm-1": 524, "lines": [{"frequency_cm-1": 55, "symmetry": "A″ (∥ b)", "relative_intensity": 2, "raman_active": true, "kinetic_energy": "S 98%", "motion": "shifts S₂ groups"}, {"frequency_cm-1": 79, "symmetry": "A′ (⊥ b)", "relative_intensity": 13, "raman_active": true, "kinetic_energy": "S 46%, Na 45%"}, {"frequency_cm-1": 80, "symmetry": "A″ (∥ b)", "relative_intensity": 0, "raman_active": true, "kinetic_energy": "Na 95%"}, {"frequency_cm-1": 84, "symmetry": "A′ (⊥ b)", "relative_intensity": 18, "raman_active": true, "kinetic_energy": "S 48%, Na 46%"}, {"frequency_cm-1": 104, "symmetry": "A″ (∥ b)", "relative_intensity": 10, "raman_active": true, "kinetic_energy": "S 70%, Na 19%"}, {"frequency_cm-1": 106, "symmetry": "A′ (⊥ b)", "relative_intensity": 2, "raman_active": true, "kinetic_energy": "Na 93%"}, {"frequency_cm-1": 112, "symmetry": "A″ (∥ b)", "relative_intensity": 56, "raman_active": true, "kinetic_energy": "Na 69%, S 24%"}, {"frequency_cm-1": 124, "symmetry": "A′ (⊥ b)", "relative_intensity": 29, "raman_active": true, "kinetic_energy": "Na 51%, S 42%"}, {"frequency_cm-1": 132, "symmetry": "A″ (∥ b)", "relative_intensity": 0, "raman_active": true, "kinetic_energy": "Na 83%, S 16%"}, {"frequency_cm-1": 133, "symmetry": "A′ (⊥ b)", "relative_intensity": 11, "raman_active": true, "kinetic_energy": "S 56%, Na 22%, Nb 22%"}, {"frequency_cm-1": 142, "symmetry": "A″ (∥ b)", "relative_intensity": 1, "raman_active": true, "kinetic_energy": "S 69%, Nb 24%"}, {"frequency_cm-1": 146, "symmetry": "A″ (∥ b)", "relative_intensity": 1, "raman_active": true, "kinetic_energy": "S 87%", "motion": "shifts S₂ groups"}, {"frequency_cm-1": 151, "symmetry": "A′ (⊥ b)", "relative_intensity": 9, "raman_active": true, "kinetic_energy": "S 79%"}, {"frequency_cm-1": 160, "symmetry": "A′ (⊥ b)", "relative_intensity": 25, "raman_active": true, "kinetic_energy": "S 89%", "motion": "shifts S₂ groups"}, {"frequency_cm-1": 175, "symmetry": "A″ (∥ b)", "relative_intensity": 0, "raman_active": true, "kinetic_energy": "S 85%", "motion": "shifts S₂ groups"}, {"frequency_cm-1": 184, "symmetry": "A″ (∥ b)", "relative_intensity": 0, "raman_active": true, "kinetic_energy": "S 51%, Nb 48%"}, {"frequency_cm-1": 187, "symmetry": "A′ (⊥ b)", "relative_intensity": 0, "raman_active": true, "kinetic_energy": "S 98%", "motion": "shifts S₂ groups"}, {"frequency_cm-1": 191, "symmetry": "A′ (⊥ b)", "relative_intensity": 17, "raman_active": true, "kinetic_energy": "S 93%"}, {"frequency_cm-1": 195, "symmetry": "A″ (∥ b)", "relative_intensity": 5, "raman_active": true, "kinetic_energy": "S 92%"}, {"frequency_cm-1": 199, "symmetry": "A′ (⊥ b)", "relative_intensity": 21, "raman_active": true, "kinetic_energy": "S 92%", "motion": "turns S₂ groups"}, {"frequency_cm-1": 202, "symmetry": "A″ (∥ b)", "relative_intensity": 1, "raman_active": true, "kinetic_energy": "S 96%"}, {"frequency_cm-1": 212, "symmetry": "A″ (∥ b)", "relative_intensity": 0, "raman_active": true, "kinetic_energy": "S 88%"}, {"frequency_cm-1": 219, "symmetry": "A′ (⊥ b)", "relative_intensity": 25, "raman_active": true, "kinetic_energy": "S 79%, Nb 18%"}, {"frequency_cm-1": 229, "symmetry": "A″ (∥ b)", "relative_intensity": 5, "raman_active": true, "kinetic_energy": "S 93%", "motion": "stretches Nb–S"}, {"frequency_cm-1": 244, "symmetry": "A′ (⊥ b)", "relative_intensity": 23, "raman_active": true, "kinetic_energy": "S 94%", "motion": "stretches Nb–S"}, {"frequency_cm-1": 254, "symmetry": "A′ (⊥ b)", "relative_intensity": 3, "raman_active": true, "kinetic_energy": "S 94%", "motion": "shifts S₂ groups"}, {"frequency_cm-1": 262, "symmetry": "A″ (∥ b)", "relative_intensity": 0, "raman_active": true, "kinetic_energy": "S 99%", "motion": "turns S₂ groups"}, {"frequency_cm-1": 273, "symmetry": "A″ (∥ b)", "relative_intensity": 3, "raman_active": true, "kinetic_energy": "S 98%", "motion": "shifts S₂ groups"}, {"frequency_cm-1": 274, "symmetry": "A′ (⊥ b)", "relative_intensity": 0, "raman_active": true, "kinetic_energy": "S 97%", "motion": "turns S₂ groups"}, {"frequency_cm-1": 278, "symmetry": "A″ (∥ b)", "relative_intensity": 0, "raman_active": true, "kinetic_energy": "S 98%", "motion": "turns S₂ groups"}, {"frequency_cm-1": 281, "symmetry": "A′ (⊥ b)", "relative_intensity": 1, "raman_active": true, "kinetic_energy": "S 98%", "motion": "turns S₂ groups"}, {"frequency_cm-1": 285, "symmetry": "A′ (⊥ b)", "relative_intensity": 100, "raman_active": true, "kinetic_energy": "S 54%, Nb 46%", "motion": "stretches Nb–S"}, {"frequency_cm-1": 286, "symmetry": "A″ (∥ b)", "relative_intensity": 3, "raman_active": true, "kinetic_energy": "S 55%, Nb 44%", "motion": "stretches Nb–S"}, {"frequency_cm-1": 294, "symmetry": "A″ (∥ b)", "relative_intensity": 9, "raman_active": true, "kinetic_energy": "S 97%", "motion": "stretches Nb–S"}, {"frequency_cm-1": 309, "symmetry": "A′ (⊥ b)", "relative_intensity": 11, "raman_active": true, "kinetic_energy": "S 92%", "motion": "stretches Nb–S"}, {"frequency_cm-1": 321, "symmetry": "A′ (⊥ b)", "relative_intensity": 31, "raman_active": true, "kinetic_energy": "S 71%, Nb 29%", "motion": "stretches Nb–S"}, {"frequency_cm-1": 327, "symmetry": "A″ (∥ b)", "relative_intensity": 3, "raman_active": true, "kinetic_energy": "S 68%, Nb 32%", "motion": "stretches Nb–S"}, {"frequency_cm-1": 334, "symmetry": "A′ (⊥ b)", "relative_intensity": 21, "raman_active": true, "kinetic_energy": "Nb 52%, S 48%", "motion": "stretches Nb–S"}, {"frequency_cm-1": 343, "symmetry": "A″ (∥ b)", "relative_intensity": 21, "raman_active": true, "kinetic_energy": "S 51%, Nb 49%", "motion": "stretches Nb–S"}, {"frequency_cm-1": 507, "symmetry": "A″ (∥ b)", "relative_intensity": 47, "raman_active": true, "kinetic_energy": "S 99%", "motion": "stretches S–S"}, {"frequency_cm-1": 509, "symmetry": "A′ (⊥ b)", "relative_intensity": 0, "raman_active": true, "kinetic_energy": "S 100%", "motion": "stretches S–S"}, {"frequency_cm-1": 512, "symmetry": "A′ (⊥ b)", "relative_intensity": 14, "raman_active": true, "kinetic_energy": "S 100%", "motion": "stretches S–S"}, {"frequency_cm-1": 513, "symmetry": "A″ (∥ b)", "relative_intensity": 14, "raman_active": true, "kinetic_energy": "S 99%", "motion": "stretches S–S"}, {"frequency_cm-1": 521, "symmetry": "A′ (⊥ b)", "relative_intensity": 33, "raman_active": true, "kinetic_energy": "S 99%", "motion": "stretches S–S"}, {"frequency_cm-1": 521, "symmetry": "A″ (∥ b)", "relative_intensity": 2, "raman_active": true, "kinetic_energy": "S 100%", "motion": "stretches S–S"}]}, "structure": {"cell": {"a": 7.547, "b": 12.801, "c": 7.237, "beta": 97.36}, "sites": [["Na", "4a", 0, 0.1685, 0], ["Nb", "4a", 0.0086, 0.4862, 0.2526], ["S", "4a", 0.1035, 0.3618, 0.517], ["S", "4a", 0.1598, 0.3907, 0.0101], ["S", "4a", 0.2576, 0.0268, 0.4687], ["S", "4a", 0.3117, 0.1402, 0.2825], ["S", "4a", 0.3347, 0.4707, 0.1999], ["S", "4a", 0.401, 0.1943, 0.826]], "relaxed_in": "r²SCAN", "starting_structure": "a calculated one from the Materials Cloud three-dimensional crystals database, as copied in the data set Massive Atomic Diversity"}, "ground_state": {"method": "r²SCAN", "program": "dft", "energy_above_hull_meV_per_atom": 0, "magnetic_order": "none"}, "notes_on_the_results": {"notes": ["The Born charges, as means over directions and each element's atoms, are 1.40 for Na, 2.07 for Nb and −0.58 for S. A line's dipole needn't follow from the mean Born charges, since their principal values run from 1.07 to 1.61 for Na, from 0.89 to 3.62 for Nb and from −1.44 to 0.77 for S."]}, "run_times": {"this_property": ["r²SCAN DFPT Γ-point phonons, permittivity and Born charges with their ground state (16 atoms, 60 k-points, further k-points of its own for the field's response): 1.7 min on 16 vCPUs (Intel Xeon)."]}}